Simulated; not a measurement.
{"fragment": "NH3", "formula": "H3N", "covered_by": "(EtCp)*, 3 in the cell, or 1.9 a nm²", "abbreviations": {"EtCp": "ethylcyclopentadienyl, C7H9"}, "face": "Ru(0001)", "about": "Part of a network of reactions for the thermal atomic layer deposition of Ru on itself. The slab was cut from the crystal at rev-vdW-DF2's lattice (a = 2.711, c = 4.276 Å), and is 6.4 Å thick, with its lowest 50% of atoms held. In rev-vdW-DF2's tests of this slab with Cl, CO and an adatom, a finer k-mesh than the energies' moved an energy of adsorption by up to 0.01 eV (0.5%), a wider cell (where the site was the same) by 0.01 eV (0.6%), and more held layers by 0.07 eV (3.3%), where the percentages are of those energies' mean size.", "method": "Plane-wave PAW DFT in our DFT code. rev-vdW-DF2 made the structures and vibrations, from starts that learned potentials proposed, and r²SCAN+rVV10, optB88-vdW and RPBE are single points on those structures. optB88-vdW is close kin to rev-vdW-DF2, so their agreement shows little. RPBE has no dispersion, so it binds large fragments too weakly, to the slab and to each other. A star marks what is adsorbed. Energies are electronic, with no zero-point energy unless they say so. PET-MAD ran with D3 dispersion. The slab is Ru100, with its lowest 50 atoms held, in a cell of 1.59 nm² by 25 Å, with a dipole correction. Its k-mesh is 2×2 shifted for structures and 3×3 shifted for energies, which are extrapolated from a Gaussian smearing of 0.2 eV. Each energy had a search for lower electronic states. rev-vdW-DF2's also tested for a magnet, and the other methods have spin only where it found one. In a bond or a structure the slab's atoms are marked (s) and the layer's (l), and z is from the slab's highest atom under the layer alone. Atoms count as bonded within 1.22 times the sum of their covalent radii plus 0.1 Å, and hollows of different stacking aren't told apart. Wavenumbers are with the slab held still, so by the reduced mass the stretch of a bond to one of its atoms is too low, by up to about half where that atom is much the lighter. The layer is held still too, so the stretch of a heavy atom's bond to one of its light atoms can be several times too low. The layer's copies are spectators, and whatever the equation names is added to them. Every structure has that same count, which stay whole on the slab but are arranged anew, and its energy is taken against the layer alone, as its own search arranged it, which needn't be the lowest way. What is added can squeeze the spectators into the rest of a small cell, which can cost more than on a wide face at this coverage. Only a metal atom that is added, bare or in a complex, may bond to spectators, and not if one of its ligands is their like. Any other bond to one counts as another species, and so as another step. Whether such a layer would form, or last at a process's temperature, isn't tested here.", "the_layer_alone_in_rev-vdW-DF2": {"copies_by_their_bonds": {"C to 1 Ru (×4); C to 2 Ru": 2, "C to 1 Ru (×5)": 1}}, "known_errors": ["Against 9 binding energies of H, O and small molecules on Ru, Rh and Ir, derived from measurements, the mean absolute error was 0.33 eV (29% of the mean size) in rev-vdW-DF2, 0.49 (43%) in r²SCAN+rVV10, 0.33 (29%) in optB88-vdW and 0.29 (25%) in RPBE. In rev-vdW-DF2, all of them were too strong. RPBE's error is mostly that of NH₃ and two alkanes, which it binds too weakly or not at all. In rev-vdW-DF2, 7 differences between them of over 0.2 eV (0.61 on average) were 25% off, and 100% had the right sign. So rev-vdW-DF2 missed our pass mark (0.2 eV and 25%, with differences under 50% off and 85% right in sign). Trends between faces are barely tested. No measured case had a halogen, a precursor or a large ligand, or was on Mo or a compound.", "That check is of clean faces. Among spectators only two values were checked, water's binding among O on Ru and CO's barrier to burning among O on Rh (with 0.44 of a layer, against the measured 0.5), and the mean absolute error was 0.18 eV (20% of the mean size) in rev-vdW-DF2, 0.33 (37%) in r²SCAN+rVV10, 0.18 (21%) in optB88-vdW and 0.27 (30%) in RPBE. These are too few for a pass.", "A lower arrangement may exist. A fragment that is no step's reactant has seldom had such a start.", "Of 161 random states and tops on covered faces, a search twice as long from another seed found one lower by over 0.1 eV for 29 (18%), by 1.12 eV at most, and only a higher one for 25. It found one for 1 of the 2 that had none.", "In 14 random cases with no spin in the narrower cells, VASP's r²SCAN+rVV10 gave the saddles' heights over their two ends within 0.008 eV of this program's on average (1.0% of their mean size), and 0.04 eV at worst."], "search": "The learned potential PET-MAD relaxed 56 starts, and then 32 changes to the lowest. Another learned potential relaxed the lowest again. DFT relaxed 4 of the proposed structures.", "reaction": "NH3(g) → NH3*", "its_energy_eV": {"covered": {"rev-vdW-DF2": -0.8, "r²SCAN+rVV10": -0.9, "optB88-vdW": -0.8, "RPBE": -0.17, "range": "0.73 eV, 109% of their mean size (0.10 eV without RPBE)", "signs": "agree"}, "clean": {"rev-vdW-DF2": -1.19, "r²SCAN+rVV10": -1.3, "optB88-vdW": -1.17, "RPBE": -0.64}}, "rise_from_the_clean_face_eV": {"rev-vdW-DF2": 0.38, "r²SCAN+rVV10": 0.4, "optB88-vdW": 0.37, "RPBE": 0.48, "range": "0.11 eV, 27% of their mean size (0.03 eV without RPBE)", "signs": "agree"}, "in_rev-vdW-DF2": {"bonded": "N to 1 Ru", "bonded_on_the_clean_face": "N to 1 Ru", "bonds_to_the_slab_Å": {"N1–Ru(s)": [2.22]}, "own_bonds_Å": {"N1–H2": 1.02, "N1–H3": 1.03, "N1–H4": 1.02}, "bader_charge_e": 0.11, "bader_charges_e": {"N1": -1.01, "H2": 0.37, "H3": 0.37, "H4": 0.38}, "work_function_eV": {"the_layer_alone": 3.76, "with_it": 3.52}, "wavenumbers_cm-1": "97 138 184 323 540 557 1109 1566 1575 3306 3422 3439", "to_the_nearest_spectators_Å": ["H2–H(l) 2.09", "H4–H(l) 2.13", "H3–H(l) 2.82"], "structure_Å": "N1 0.00 0.00 2.15; H2 0.89 0.27 2.57; H3 -0.26 -0.94 2.48; H4 -0.72 0.66 2.45; Ru(s) 0.08 -0.01 -0.07; H(l) 2.83 1.03 2.53; H(l) -2.85 0.70 2.47; H(l) -2.17 -3.01 2.63"}, "notes": ["Some of the clean face's values are from a cell of another width."], "run_times": ["a search for a fragment's layers with the learned potential PET-MAD (244 atoms): 4,527 s on 16 vCPUs (AMD EPYC).", "anneals by molecular dynamics, and relaxations with a learned potential, and not DFT (148 atoms): 138 s on one shared H100.", "relaxations with a learned potential, and not DFT, 2 runs (148 to 152 atoms): 2 s each on one shared H100.", "rev-vdW-DF2 relaxation of a slab in our DFT code, 8 runs (148 to 152 atoms): 525 to 2,009 s each on 16 vCPUs (AMD EPYC, Intel Xeon).", "rev-vdW-DF2 single point on a slab in our DFT code, with a search for lower electronic states, 4 runs (148 to 152 atoms): 71 to 3,837 s each on 16 vCPUs (AMD EPYC, Intel Xeon).", "a search for a fragment's poses with the learned potential PET-MAD (104 atoms): 155 s on 16 vCPUs (Intel Xeon).", "a search for a fragment's poses among spectators with the learned potential PET-MAD (152 atoms): 506 s on 16 vCPUs (Intel Xeon).", "r²SCAN+rVV10 single point on a slab in our DFT code, with a search for lower electronic states, 2 runs (148 to 152 atoms): 359 to 371 s each on 16 vCPUs (AMD EPYC).", "optB88-vdW single point on a slab in our DFT code, with a search for lower electronic states, 2 runs (148 to 152 atoms): 160 s each on 16 vCPUs (AMD EPYC).", "RPBE single point on a slab in our DFT code, with a search for lower electronic states, 2 runs (148 to 152 atoms): 97 to 143 s each on 16 vCPUs (AMD EPYC).", "rev-vdW-DF2 force constants of an adsorbate by finite differences in our DFT code (152 atoms): 969 s on 16 vCPUs (AMD EPYC)."]}